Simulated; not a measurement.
{"formula": "Ti4Zn3Ga", "space_group": "Pmmm", "property": "orbital make-up of the electronic states", "method": {"name": "r²SCAN, with Löwdin's projections of the states", "program": "our DFT code", "known_error": "In our tests on 61 crystals, our DFT code and VASP agreed within 0.05 eV on a centre and 1 point on a share nine times in ten, but another choice of orbitals often changes a share by 10 to 60% of itself, and typically moves a centre by 0.1 eV, or by 0.3 for an early metal's d and 0.7 for a metal's p."}, "notes": ["Our DFT code projects the states on free atoms' orbitals, made orthogonal by Löwdin's method, and our own script averages over energy, so counts and shares are approximate.", "A shell's centre is the mean energy of the middle 80% of its filled states, over all its element's atoms, and its marks are the means around their 10% and 90% points. Its count includes its share of the bonds, so a formally empty shell has one too.", "In our tests against measurement (in arXiv:1505.05245 and arXiv:2007.11150), r²SCAN put the d states of Zn and Cd 1.6 to 3.2 eV too high.", "Energies are from the Fermi level, and states are counted down to −17 eV. A shell may have gaps between its marks, so its centre is a mean and needn't be a level. Weight in a distant band can pull a mark far out, and the centre too.", "Densities of states are of both spins, and are converged to about 5%, except beside narrow peaks and in dips. Those at the Fermi level are averaged over about 0.1 eV, so beside a steep edge they take in its tail.", "The rest of the states lies in shells that aren't named, such as most elements' outer s, or in no orbital, as between the atoms. Most metals' empty p shells aren't projected on, so their neighbours' counts and shares take in part of that weight.", "The remaining notes are on the crystal's structure and ground state.", "r²SCAN can give a metal moments that are too large, or that the real one lacks, and can choose the wrong order."], "structure": {"cell": {"a": 3.901, "b": 3.979, "c": 7.958}, "sites": [["Ti", "1a", 0, 0, 0], ["Ti", "1c", 0, 0, 0.5], ["Ti", "2r", 0, 0.5, 0.2497], ["Zn", "1f", 0.5, 0.5, 0], ["Zn", "2s", 0.5, 0, 0.2473], ["Ga", "1h", 0.5, 0.5, 0.5]], "relaxed_in": "r²SCAN", "starting_structure": "a calculated one from the Alexandria database"}, "values": {"filled_shells": {"Ti 3d": {"electrons_per_atom": 3.1, "centre_eV": -1.6, "lower_mark_eV": -4.4, "upper_mark_eV": -0.4}, "Zn 3d": {"electrons_per_atom": 9.9, "centre_eV": -7.31, "lower_mark_eV": -7.6, "upper_mark_eV": -7.0}, "Ga 4s": {"electrons_per_atom": 1.3, "centre_eV": -6.97, "lower_mark_eV": -8.9, "upper_mark_eV": -3.7}, "Ga 4p": {"electrons_per_atom": 3.0, "centre_eV": -2.91, "lower_mark_eV": -6.3, "upper_mark_eV": -1.0}}, "states_at_the_fermi_level_per_eV_per_atom": 0.45, "mean_states_per_eV_per_atom_in_ranges_from_the_fermi_level": {"−1.5 to 0 eV": 0.74, "−0.3 to 0 eV": 0.48, "0 to 0.3 eV": 0.44, "0 to 1.5 eV": 0.75}, "shares_at_the_fermi_level_percent": {"Ti 3d": 80, "Ga 4p": 5, "Zn 3d": 1, "the rest": 13}, "states_at_the_fermi_level_per_eV_per_atom_of_its_element": {"Ti 3d": 0.73, "Zn 3d": 0.013, "Ga 4s": 0.006, "Ga 4p": 0.19}}, "ground_state": {"method": "r²SCAN", "program": "our DFT code", "energy_above_hull_meV_per_atom": 8, "magnetic_order": "antiferromagnetic"}, "notes_on_the_results": {"notes": ["Within 1.5 eV of the Fermi level the density of states, per eV and atom and averaged over about 0.1 eV, is highest (1.16) at the upper end of that range. Within 1.5 eV of the Fermi level it is lowest (0.44) at +0.15 eV."]}, "run_times": {"this_property": ["Our DFT code, r²SCAN single point with density of states (16 atoms, 225 k-points, 1,377-point k-mesh for the density of states, spin-polarised): 64 s on 16 vCPUs (AMD EPYC)."]}}